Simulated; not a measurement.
{"formula": "Li2CoFeO4", "space_group": "Imma", "property": "relaxed structure and formation energy", "method": {"name": "r²SCAN+U (U = 2.3 eV on Co and 2.5 eV on Fe)", "program": "dft", "known_error": "On oxides and halides with a U in our tests, it missed measured formation enthalpies by 0.03 eV per atom and volumes by 1% on average. Its competing phases and elements may have used any of our builds. Put on one zero, their energies agreed within 0.13 meV per atom in nine of ten, but about one magnetic run in fifty ended in another state."}, "notes": ["A learned potential took the relaxation's first steps, and DFT finished it. No distortion of lower symmetry was looked for, except any that an order of spins or orbitals brings, so the crystal may be unstable against one.", "The hull is built from a list of measured and predicted phases of these elements, in the same method. Most of those were relaxed by a learned potential and then loosely by DFT, which in a few left the potential's cell as it was.", "The energies of the metals with a U, and of O₂, F₂ and Cl₂, each have a shift that is fitted to measured formation enthalpies.", "A label such as Li1 counts that element's sites, in the structure's order.", "The formation energy is relative to bcc Li, Co's fitted energy, Fe's fitted energy and O₂'s fitted energy.", "Its gap is called direct or indirect in the zone of the magnetic cell, which is twice as large as the crystal's primitive cell and folds its bands.", "In our tests on oxides, the gap in r²SCAN with a U missed measured ones by 0.5 eV on average, and was about as often too wide as too narrow.", "r²SCAN+U can choose the wrong magnetic order, or give one to a crystal that really has none."], "structure": {"cell": {"a": 5.743, "b": 5.828, "c": 8.153}, "sites": [["Li", "4a", 0, 0, 0], ["Li", "4c", 0.25, 0.25, 0.25], ["Co", "4d", 0.25, 0.25, 0.75], ["Fe", "4b", 0, 0, 0.5], ["O", "8h", 0, 0.0242, 0.7467], ["O", "8i", 0.2421, 0.25, 0.511]], "relaxed_in": "r²SCAN+U (U = 2.3 eV on Co and 2.5 eV on Fe)", "before_relaxation": {"source": "a calculated one from the Alexandria database", "space_group": "Imma", "cell": {"a": 5.811, "b": 5.884, "c": 8.228}, "sites": [["Li", "4a", 0, 0, 0], ["Li", "4c", 0.25, 0.25, 0.25], ["Co", "4d", 0.25, 0.25, 0.75], ["Fe", "4b", 0, 0, 0.5], ["O", "8h", 0, 0.0248, 0.7465], ["O", "8i", 0.2408, 0.25, 0.5105]]}}, "values": {"formation_energy_eV_per_atom": -1.787, "energy_above_hull_meV_per_atom": 37, "band_gap_eV": 1.92, "gap_is_direct": true, "least_direct_gap_eV": 1.92, "density_g_per_cm3": 4.69, "volume_Å3_per_atom": 8.53, "magnetic_order": "antiferromagnetic", "kind_of_order_is_decided_in_this_method": true, "net_moment_μB_per_formula_unit": 0.0, "dimensions_of_bonding": 3, "is_polar": false, "nearest_neighbours_Å": {"Co–O": 1.95, "Fe–O": 2.02, "Li–O": 2.07}, "neighbours": {"Li1": "6 O (2 at 2.07 and 4 at 2.08 Å) [LiO₆ octahedron, angles 85 to 95°]", "Li2": "6 O (2 at 2.13 and 4 at 2.15 Å) [LiO₆ octahedron, angles 84 to 96°]", "Co": "6 O at 1.95 Å [CoO₆ octahedron, angles 85 to 95°]", "Fe": "6 O at 2.02 Å [FeO₆ octahedron, angles 85 to 95°]", "O1": "2 Co at 1.95 Å, 1 Fe at 2.02 Å and 3 Li (1 at 2.07 and 2 at 2.15 Å)", "O2": "1 Co at 1.95 Å, 2 Fe at 2.02 Å and 3 Li (2 at 2.08 and 1 at 2.13 Å)"}, "shortest_distances_of_other_pairs_Å": {"Li–Li": 2.87, "Li–Fe": 2.87, "Co–Co": 2.87, "Li–Co": 2.89, "Co–Fe": 2.89, "Fe–Fe": 2.91}, "lowest_mixture_of_other_formulas": [{"formula": "LiCoO2", "space_group": "R-3m", "share_of_atoms": 0.5, "formation_energy_eV_per_atom": -1.699, "structure_is_from": "the Materials Project"}, {"formula": "LiFeO2", "space_group": "I4_1/amd", "share_of_atoms": 0.5, "formation_energy_eV_per_atom": -1.949, "structure_is_from": "the Materials Project"}], "energy_above_that_mixture_meV_per_atom": 37}, "notes_on_the_results": {"notes": ["Through its 6 O, Li1 shares edges with 6 Li, 4 Co and 2 Fe, and corners with 6 Fe. Through its 6 O, Li2 shares edges with 6 Li, 2 Co and 4 Fe, and corners with 6 Co. Through its 6 O, Co shares edges with 6 Li, 2 Co and 4 Fe, and corners with 6 Li. Through its 6 O, Fe shares edges with 6 Li, 4 Co and 2 Fe, and corners with 6 Li.", "Occupations of the d shells' natural orbitals, out of 1 for each spin, with U = 2.3 eV on Co and 2.5 eV on Fe: Co, 1.00 × 2, 0.99, 0.33, 0.32 in both spins; Fe, majority 1.00 × 3, 0.99 × 2 and minority 0.29, 0.27, 0.09 × 2, 0.08.", "In r²SCAN+U, the closest state found with a higher spin on all of its Co lies 439 meV per such Co above the ground state. The balance between spin states depends strongly on the U, so the real crystal may be in another.", "Its low-spin Co has almost no moment, but its two spins fill different mixtures of the d orbitals. This method can give that near a spin crossover, and it may not be real.", "Its competing phases had fewer starts in their searches, so one with Co may have a lower state too, which would raise the energy above the hull.", "The electrons with a U may settle in several states."]}, "run_times": {"relaxation_and_ground_state": ["The learned potential PET-OMat, first guess at the structure, which DFT may not use (16 atoms): 7 s on 4 vCPUs (AMD EPYC).", "r²SCAN+U single point, 11 runs: from 15 s (16 atoms, 4×4×4 k-mesh, spin-polarised) to 66 s (32 atoms, 24 k-points, spin-polarised, light settings) on 4 vCPUs (Intel Xeon), summing to 5.7 min.", "r²SCAN+U single point, 35 runs (spin-polarised): from 7 s (16 atoms, 384 k-points) to 2.4 min (32 atoms, 192 k-points) on 16 vCPUs, summing to 17 min.", "r²SCAN+U search for the lowest filling of the orbitals, 6 runs (spin-polarised, light settings): from 63 s to 8.9 min (both of those: 16 atoms, 16 k-points) on 4 vCPUs (Intel Xeon), summing to 21 min.", "r²SCAN+U relaxation, 14 runs: from 4 s (16 atoms, 144 k-points, 2 steps) to 2.9 min (32 atoms, 72 k-points, spin-polarised, 8 steps) on 16 vCPUs, summing to 11 min.", "r²SCAN+U relaxation, with its SCF unconverged (16 atoms, 300 k-points, spin-polarised, 2 steps): 2.8 min on 16 vCPUs (Intel Xeon).", "r²SCAN+U relaxation (16 atoms, 300 k-points, spin-polarised, 11 steps): 15 min on 16 vCPUs (Intel Xeon).", "r²SCAN+U single point (16 atoms, 5×5×5 k-mesh, light settings): 25 s on 4 vCPUs (Intel Xeon).", "r²SCAN+U relaxation (16 atoms, 5×5×5 k-mesh, spin-polarised, 10 steps): 78 s on 4 vCPUs (Intel Xeon).", "r²SCAN+U relaxation, 8 runs (spin-polarised): from 11 s (16 atoms, 4×4×4 k-mesh, 3 steps) to 6.8 min (16 atoms, 5×5×5 k-mesh, 10 steps) on 16 vCPUs (Intel Xeon), summing to 13 min.", "r²SCAN+U single point, 15 runs (spin-polarised): from 8 s (16 atoms, 4×4×4 k-mesh) to 47 s (32 atoms, 96 k-points, light settings) on 16 vCPUs (Intel Xeon), summing to 5.9 min.", "r²SCAN+U single point, 3 runs (16 atoms, 4×4×4 k-mesh): from 24 s (light settings) to 39 s (spin-polarised) on 4 vCPUs (Intel Xeon), summing to 97 s.", "r²SCAN+U single point with band energies (32 atoms, 150 k-points, bands at 99 k-points, spin-polarised): 3.7 min on 16 vCPUs (Intel Xeon).", "r²SCAN+U single point with band energies (32 atoms, 150 k-points, bands at 5 k-points, spin-polarised): 8.0 min on 4 vCPUs (Intel Xeon).", "Together these used 21 vCPU-hours."]}}